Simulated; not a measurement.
{"formula": "Ca2ScPt4Al3", "space_group": "P-4m2", "property": "orbital make-up of the electronic states", "method": {"name": "r²SCAN, with Löwdin's projections of the states", "program": "our DFT code", "known_error": "In our tests on 61 crystals, our DFT code and VASP agreed within 0.05 eV on a centre and 1 point on a share nine times in ten, but another choice of orbitals often changes a share by 10 to 60% of itself, and typically moves a centre by 0.1 eV, or by 0.3 for an early metal's d and 0.7 for a metal's p."}, "notes": ["Our DFT code projects the states on free atoms' orbitals, made orthogonal by Löwdin's method, and our own script averages over energy, so counts and shares are approximate.", "A shell's centre is the mean energy of the middle 80% of its filled states, over all its element's atoms, and its marks are the means around their 10% and 90% points. Its count includes its share of the bonds, so a formally empty shell has one too.", "Energies are from the Fermi level, and states are counted down to −12 eV, or −17 for Sc 3d and Al 3p. A shell may have gaps between its marks, so its centre is a mean and needn't be a level. Weight in a distant band can pull a mark far out, and the centre too.", "Densities of states are of both spins, and are converged to about 5%, except beside narrow peaks and in dips. Those at the Fermi level are averaged over about 0.1 eV, so beside a steep edge they take in its tail.", "The rest of the states lies in shells that aren't named, such as most elements' outer s, or in no orbital, as between the atoms. Most metals' empty p shells aren't projected on, so their neighbours' counts and shares take in part of that weight.", "The empty d shell of Ca is projected on for the shares, and not for the counts.", "The d shells of Ca and Sc are wide enough to take in part of the neighbours' states, so their weight in the filled states and at the Fermi level can be too high.", "These states are calculated without spin–orbit coupling, which would split Pt 5d."], "structure": {"cell": {"a": 4.254, "c": 10.748}, "sites": [["Ca", "2g", 0, 0.5, 0.2646], ["Sc", "1a", 0, 0, 0], ["Pt", "1c", 0.5, 0.5, 0.5], ["Pt", "1d", 0, 0, 0.5], ["Pt", "2g", 0, 0.5, 0.8545], ["Al", "1b", 0.5, 0.5, 0], ["Al", "2g", 0, 0.5, 0.622]], "relaxed_in": "r²SCAN", "starting_structure": "a calculated one from the Alexandria database"}, "values": {"filled_shells": {"Sc 3d": {"electrons_per_atom": 1.8, "centre_eV": -2.68, "lower_mark_eV": -5.0, "upper_mark_eV": -0.3}, "Pt 5d": {"electrons_per_atom": 9.1, "centre_eV": -3.89, "lower_mark_eV": -5.3, "upper_mark_eV": -2.7}, "Al 3p": {"electrons_per_atom": 2.4, "centre_eV": -3.29, "lower_mark_eV": -6.0, "upper_mark_eV": -0.5}}, "states_at_the_fermi_level_per_eV_per_atom": 0.55, "mean_states_per_eV_per_atom_in_ranges_from_the_fermi_level": {"−1.5 to 0 eV": 0.36, "−0.3 to 0 eV": 0.44, "0 to 0.3 eV": 0.54, "0 to 1.5 eV": 0.57}, "shares_at_the_fermi_level_percent": {"Al 3p": 28, "Pt 5d": 26, "Ca 3d": 14, "Sc 3d": 13, "the rest": 20}, "states_at_the_fermi_level_per_eV_per_atom_of_its_element": {"Ca 3d": 0.37, "Sc 3d": 0.7, "Pt 5d": 0.36, "Al 3p": 0.51}}, "ground_state": {"method": "r²SCAN", "program": "our DFT code", "energy_above_hull_meV_per_atom": 54, "magnetic_order": "none"}, "notes_on_the_results": {"notes": ["Within 1.5 eV of the Fermi level the density of states, per eV and atom and averaged over about 0.1 eV, is highest (0.75) at +1.00 eV. It stays above half of that from −1.03 to +1.38 eV. Within 1.5 eV of the Fermi level it is lowest (0.21) at −1.20 eV."]}, "run_times": {"this_property": ["Our DFT code, r²SCAN single point with density of states, 2 runs (10 atoms, 256 k-points, 1,536-point k-mesh for the density of states): 24 to 27 s each on 16 vCPUs (AMD EPYC).", "Of these, the runs added for the analysis of the shells (methods run: r²SCAN) used 7.2 vCPU-minutes.", "Of these, the runs added for the analysis of the Fermi level (methods run: r²SCAN) used 6.4 vCPU-minutes.", "A calculation may also rest on runs that weren't added for it."]}}